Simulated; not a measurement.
{"formula": "LiTlVI6", "space_group": "C2", "property": "relaxed structure and formation energy", "method": {"name": "r²SCAN+U+rVV10 (U = 1 eV on V)", "program": "our DFT code", "known_error": "On oxides and halides with a U in our tests, it missed measured formation enthalpies by 0.03 eV per atom and volumes by 2% on average. Its competing phases and elements may have used any of our builds. Put on one zero, their energies agreed within 0.13 meV per atom in nine of ten, but about one magnetic run in fifty ended in another state."}, "notes": ["A learned potential took the relaxation's first steps, and DFT finished it. No distortion of lower symmetry was looked for, except any that an order of spins or orbitals brings, so the crystal may be unstable against one.", "The values with spin–orbit coupling rest on a further run, with no atom moved and the spins started along c. All the others leave it out. In our tests on six compounds, our DFT code and VASP differed by 0.01 eV per atom on average in the coupling's effect on the formation energy.", "The hull is built from a list of measured and predicted phases of these elements, in the same method. Most of those were relaxed by a learned potential and then loosely by DFT, which in a few left the potential's cell as it was.", "The energies of the metals with a U, and of O₂, F₂ and Cl₂, each have a shift that is fitted to measured formation enthalpies.", "The states at the Fermi level are averaged over about 0.1 eV.", "A label such as I1 counts that element's sites, in the structure's order.", "The formation energy is relative to bcc Li, hcp Tl, V's fitted energy and solid I₂.", "Our list of phases has no other structure of this formula, so none was compared.", "r²SCAN+U+rVV10 can choose the wrong magnetic order, or give one to a crystal that really has none.", "With a U, an order of the d orbitals can distort a crystal far more than it really does."], "caution": "Some of these results are doubtful; see the notes after them.", "values": {"formation_energy_eV_per_atom": -0.637, "energy_above_hull_meV_per_atom": 95, "band_gap_eV": 0.0, "states_at_fermi_level_per_eV_per_atom": 0.52, "unenhanced_sommerfeld_coefficient_mJ_per_K2_per_mol_of_atoms": 1.23, "density_g_per_cm3": 5.37, "volume_Å3_per_atom": 35.2, "magnetic_order": "antiferromagnetic", "kind_of_order_is_decided_in_this_method": false, "net_moment_μB_per_formula_unit": 0.0, "formation_energy_with_spin_orbit_eV_per_atom": -0.621, "band_gap_with_spin_orbit_eV": 0.0, "states_at_fermi_level_with_spin_orbit_per_eV_per_atom": 0.54, "dimensions_of_bonding": 3, "is_polar": true, "nearest_neighbours_Å": {"V–I": 2.76, "Li–I": 2.88, "Tl–I": 3.18}, "neighbours": {"Li": "6 I (2 at 2.88 and 4 at 2.89 Å) [LiI₆ octahedron, angles 80 to 95°]", "Tl": "6 I (2 at 3.18, 2 at 3.24 and 2 at 3.25 Å) [TlI₆ octahedron]", "V": "6 I (2 at 2.76, 2 at 2.77 and 2 at 2.79 Å) [VI₆ octahedron, angles 83 to 95°]", "I1": "1 V at 2.79 Å, 1 Li at 2.89 Å and 1 Tl at 3.18 Å", "I2": "1 V at 2.77 Å, 1 Li at 2.89 Å and 1 Tl at 3.24 Å", "I3": "1 V at 2.76 Å, 1 Li at 2.88 Å and 1 Tl at 3.25 Å"}, "lowest_mixture_of_other_formulas": [{"formula": "TlI3", "space_group": "Pnma", "share_of_atoms": 0.444, "formation_energy_eV_per_atom": -0.383, "structure_is_from": "the Materials Project"}, {"formula": "VI2", "space_group": "P-3m1", "share_of_atoms": 0.333, "formation_energy_eV_per_atom": -0.774, "structure_is_from": "the Materials Project"}, {"formula": "LiI", "space_group": "Fm-3m", "share_of_atoms": 0.222, "formation_energy_eV_per_atom": -1.365, "structure_is_from": "the Materials Project"}], "energy_above_that_mixture_meV_per_atom": 95}, "structure": {"cell": {"a": 7.247, "b": 12.824, "c": 6.818, "beta": 91.04}, "sites": [["Li", "2a", 0, 0, 0], ["Tl", "2b", 0, 0.3335, 0.5], ["V", "2a", 0, 0.6643, 0], ["I", "4c", 0.1364, 0.8274, 0.2322], ["I", "4c", 0.1753, 0.5179, 0.2374], ["I", "4c", 0.1909, 0.1556, 0.2312]], "relaxed_in": "r²SCAN+U+rVV10 (U = 1 eV on V)", "before_relaxation": {"source": "a calculated one from the Alexandria database", "space_group": "P312", "cell": {"a": 7.459, "c": 7.284}, "sites": [["Li", "1a", 0, 0, 0], ["Tl", "1d", "1/3", "2/3", 0.5], ["V", "1e", "2/3", "1/3", 0], ["I", "6l", 0.3539, 0.0512, 0.7813]]}}, "notes_on_the_results": {"notes": ["The crystal's relaxation began in space group P312 with 9 atoms in the primitive cell, and didn't keep that symmetry.", "Through its 6 I, Li shares edges with 3 V, and corners with 6 Tl. Through its 6 I, Tl shares corners with 6 Li and 6 V. Through its 6 I, V shares edges with 3 Li, and corners with 6 Tl.", "The magnetic order is undecided, since the lowest states are too close to rank with confidence.", "Occupations of the d shells' natural orbitals, out of 1 for each spin, with U = 1 eV on V: V, majority 0.99, 0.98, 0.36, 0.35, 0.20 and minority 0.24 × 2, 0.08, 0.06 × 2.", "The electrons with a U may settle in several states, and this is the lowest that a search found in this cell. The orbitals with a U have less symmetry than the starting structure, and the atoms were free to follow.", "The crystal comes out as a metal with its U, which suits insulators: a U favours moments, and an order of charges or orbitals that would open a gap can be missed."]}, "run_times": {"relaxation_and_ground_state": ["The learned potential PET-OMat, first guess at the structure, which DFT may not use (9 atoms): 7 s on 4 vCPUs (Intel Xeon).", "Our DFT code, r²SCAN+U+rVV10 single point (9 atoms, 36 k-points, spin-polarised): 91 s on 4 vCPUs (Intel Xeon).", "Our DFT code, r²SCAN+U+rVV10 search for the lowest filling of the orbitals, 3 runs (spin-polarised, light settings): from 2.3 min (9 atoms, 8 k-points) to 5.5 min (9 atoms, 2×2×2 k-mesh) on 4 vCPUs (Intel Xeon), summing to 11 min.", "Our DFT code, r²SCAN+U+rVV10 single point, 14 runs: from 40 s (9 atoms, 64 k-points, light settings) to 2.7 min (18 atoms, 12 k-points, spin-polarised, light settings) on 4 vCPUs (Intel Xeon), summing to 20 min.", "Our DFT code, r²SCAN+U+rVV10 single point, 6 runs (spin-polarised, light settings): from 12 s (9 atoms, 64 k-points) to 40 s (18 atoms, 32 k-points) on 16 vCPUs (Intel Xeon), summing to 2.7 min.", "Our DFT code, r²SCAN+U+rVV10 relaxation, 6 runs (spin-polarised): from 76 s (9 atoms, 120 k-points, 5 steps) to 2.7 min (9 atoms, 120 k-points, 8 steps) on 16 vCPUs (Intel Xeon), summing to 12 min.", "Our DFT code, r²SCAN+U+rVV10 single point with band energies (18 atoms, 144 k-points, bands at 110 k-points, spin-polarised): 3.2 min on 16 vCPUs (Intel Xeon).", "Our DFT code, r²SCAN+U+rVV10 single point with density of states (18 atoms, 36 k-points, 288-point k-mesh for the density of states, spin-polarised): 2.0 min on 16 vCPUs (Intel Xeon).", "Our DFT code, r²SCAN+U+rVV10+SOC single point with density of states (18 atoms, 36 k-points, 288-point k-mesh for the density of states): 3.7 min on 16 vCPUs (Intel Xeon).", "Together these used 8.5 vCPU-hours."]}}